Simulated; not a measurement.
{"material": "amorphous Ti₀.₆Zr₀.₄O₂ on monolayer MoTe₂", "family": "amorphous insulators on monolayer channels", "design": {"channel": "MoTe2", "host": "Ti", "guest": "Zr", "share": 0.4, "nitrogen": 0}, "what": "one periodic stack of amorphous Ti₀.₆Zr₀.₄O₂ and monolayer MoTe₂, with two interfaces", "formula": "Mo12Ti28Zr19H8O98Te24", "method": "A stack is periodic, with one perfect trigonal prismatic sheet of 12 formula units between the two faces of a film of the insulator. The film was melted and quenched alone by the learned potential PET-MAD, with every mass set to 25 u, and four hydrogens on each face, which extra anions balance (two H₂O in an oxide). Restraints kept it within 21 Å, the anions apart, and each hydrogen on an anion near its face. That potential, with D3's dispersion, laid the sheet on the film and set the stack's height. Then r²SCAN+rVV10 relaxed its atoms for up to about eight steps at Γ, and r²SCAN at one other k-point lined up the sheet and the film's middle by the potentials at their atoms. The insulator's edges are medians over 6 cells of the glass alone, which PET-MAD quenched and r²SCAN relaxed. They are from PBE0 with 1/ε∞ of exact exchange, in one snapshot of PET-MAD's zero-point and 300 K vibrations. The sheet is cut from the 2H crystal, as r²SCAN+rVV10 relaxes that. Its edges are the free sheet's in HSE06, each moved as spin–orbit coupling moves r²SCAN's. The code is our DFT code, but for the crystal, the spin–orbit shifts and the glass's ε∞, which are VASP's.", "check_against_measurements": {"summary": "This method failed its check, against 20 barriers for holes by photoemission on MoS₂ and WS₂ of one or more layers. A change of insulator was 1.31 eV off (root mean square), where 0.5 was allowed and predicting no change gives 1.28. The values were 1.0 eV off, and the worst, one each of TiO₂ and ZnO, 2.5 eV. Three changes of channel on silica were 0.95 eV off, against 0.57. Six conduction edges by internal photoemission were from 0.4 eV too low to 1.4 eV too high. These figures are from before hydrogen was tethered to the anions in the melt. The channel's gap, which the barrier for electrons subtracts, is unchecked, as are the density, the permittivity and the bonds.", "properties": {}}, "caveats": ["The barriers rest on the dipoles of the film's faces, which the potential and the assumed amount of hydrogen set, and the standard errors leave that out. The potential feels no long-range field, and nothing keeps a film unpolarised. So a stack's barriers are for the film's middle, between faces whose own can differ by 2 eV. An insulator that is grown on a sheet may meet it quite differently, and its screening of the sheet's gap isn't included.", "A stack has a gap if r²SCAN gives it over 0.3 eV at its one k-point. The others are averaged in, and the mean is unsound if they are the majority.", "By our own rule, a cell is partly crystallised if its cations' strongest Bragg peak is over half a perfect crystal's. Glassy ones have 0.15 to 0.4 of it, and some lie between.", "The hybrid's gaps of these glasses can miss those of real films by about 2 eV either way. Silica's is 9.9 eV against a measured 8.9 (Afanas'ev and Stesmans, 2000).", "The quick quench leaves defects in some films, such as molecules of water, or silicon with under four anions."], "this_stack": {"electron_barrier_ev": -0.069, "hole_barrier_ev": 3.664, "r2scan_gap_at_one_k_point_ev": 0.672}, "mean_of_all_stacks": {"electron_barrier_ev": 0.27, "hole_barrier_ev": 3.325, "percent_with_a_gap": 100.0}, "partly_crystallised": false, "strongest_bragg_peak_of_the_cations": 0.265, "closest_pair_across_without_hydrogen": {"atoms": "Te–O", "angstrom": 3.14}, "hydrogens_on_no_anion": 0, "oxygens_with_two_or_more_hydrogens": 1, "quench_ps": 14.7, "structure_from_learned_potential": {"lattice_angstrom": [[12.271, 0.0, 0.0], [-6.135, 10.627, 0.0], [0.0, 0.0, 25.526]], "sites_fractional": [["Mo", 0.188, 0.681, 0.0686], ["Te", 0.8537, 0.3476, 0.9987], ["Te", 0.8544, 0.3479, 0.1394], ["Mo", 0.3549, 0.0147, 0.069], ["Te", 0.02, 0.679, 0.9983], ["Te", 0.0212, 0.6817, 0.1388], ["Mo", 0.1882, 0.1819, 0.0682], ["Te", 0.8545, 0.8473, 0.9979], ["Te", 0.8579, 0.8491, 0.1374], ["Mo", 0.3531, 0.5132, 0.068], ["Te", 0.0208, 0.1812, 0.9976], ["Te", 0.0211, 0.1807, 0.1387], ["Mo", 0.5215, 0.8485, 0.0689], ["Te", 0.1866, 0.514, 0.9977], ["Te", 0.1875, 0.514, 0.1388], ["Mo", 0.5213, 0.3494, 0.069], ["Te", 0.1894, 0.0152, 0.9977], ["Te", 0.1875, 0.0147, 0.1386], ["Mo", 0.6882, 0.6808, 0.0686], ["Te", 0.3547, 0.3478, 0.9978], ["Te", 0.3539, 0.3482, 0.1391], ["Mo", 0.8544, 0.0145, 0.0681], ["Te", 0.5216, 0.681, 0.9984], ["Te", 0.5187, 0.6793, 0.1377], ["Mo", 0.6884, 0.1807, 0.0692], ["Te", 0.3548, 0.848, 0.9987], ["Te", 0.3545, 0.8477, 0.1392], ["Mo", 0.8532, 0.5143, 0.0692], ["Te", 0.5218, 0.1816, 0.9989], ["Te", 0.5215, 0.1819, 0.1391], ["Mo", 0.0228, 0.848, 0.0675], ["Te", 0.6876, 0.5145, 0.9983], ["Te", 0.6876, 0.5157, 0.1401], ["Mo", 0.0207, 0.3476, 0.0686], ["Te", 0.6873, 0.0144, 0.9982], ["Te", 0.6886, 0.0133, 0.1397], ["O", 0.995, 0.6054, 0.4875], ["O", 0.8029, 0.3952, 0.534], ["Zr", 0.6242, 0.83, 0.5987], ["Ti", 0.7961, 0.1127, 0.3895], ["O", 0.573, 0.5555, 0.2657], ["O", 0.7626, 0.065, 0.4615], ["O", 0.7882, 0.9999, 0.6144], ["O", 0.7872, 0.4391, 0.4286], ["Ti", 0.9667, 0.975, 0.3583], ["O", 0.2915, 0.0759, 0.4924], ["Ti", 0.7383, 0.3771, 0.7124], ["Zr", 0.5849, 0.8108, 0.7297], ["O", 0.5424, 0.6153, 0.7515], ["O", 0.0148, 0.7971, 0.6219], ["Zr", 0.7558, 0.6964, 0.2921], ["O", 0.8637, 0.623, 0.5627], ["O", 0.407, 0.9527, 0.6981], ["O", 0.1822, 0.7349, 0.6807], ["O", 0.9163, 0.8676, 0.3053], ["O", 0.7131, 0.8243, 0.4821], ["O", 0.6055, 0.5472, 0.4863], ["O", 0.1527, 0.0624, 0.3495], ["Zr", 0.263, 0.4907, 0.7145], ["Ti", 0.9684, 0.4645, 0.5535], ["O", 0.976, 0.958, 0.664], ["Ti", 0.0389, 0.7503, 0.5582], ["O", 0.4581, 0.445, 0.6648], ["Ti", 0.8207, 0.6946, 0.6191], ["Ti", 0.3752, 0.9311, 0.4045], ["O", 0.5501, 0.7906, 0.8095], ["O", 0.5593, 0.8887, 0.532], ["O", 0.3765, 0.4227, 0.5019], ["O", 0.3659, 0.637, 0.8786], ["O", 0.8338, 0.7022, 0.465], ["O", 0.5039, 0.9998, 0.4537], ["Zr", 0.3209, 0.6365, 0.4125], ["Zr", 0.8621, 0.0777, 0.7516], ["Ti", 0.2162, 0.4101, 0.492], ["Zr", 0.338, 0.1267, 0.5685], ["O", 0.612, 0.7272, 0.6651], ["O", 0.9101, 0.0878, 0.3516], ["O", 0.9024, 0.1946, 0.6931], ["O", 0.8489, 0.366, 0.7561], ["O", 0.1161, 0.2445, 0.5006], ["O", 0.1928, 0.7088, 0.8969], ["Ti", 0.1527, 0.9748, 0.655], ["O", 0.9989, 0.1833, 0.5906], ["O", 0.3014, 0.3493, 0.2987], ["Ti", 0.1774, 0.2089, 0.7342], ["O", 0.3892, 0.7072, 0.7153], ["O", 0.0365, 0.4054, 0.5058], ["O", 0.0489, 0.4521, 0.8353], ["O", 0.9245, 0.4693, 0.3489], ["O", 0.6242, 0.3514, 0.3386], ["O", 0.4842, 0.2239, 0.6277], ["O", 0.7047, 0.1812, 0.3692], ["Ti", 0.5761, 0.0602, 0.6962], ["O", 0.1969, 0.8794, 0.4159], ["Ti", 0.7854, 0.491, 0.3402], ["O", 0.8996, 0.1968, 0.8072], ["O", 0.6336, 0.4466, 0.7241], ["O", 0.5639, 0.5755, 0.8612], ["O", 0.6275, 0.7194, 0.3425], ["O", 0.3997, 0.8361, 0.3593], ["O", 0.756, 0.615, 0.3679], ["O", 0.8362, 0.8615, 0.4022], ["O", 0.6626, 0.0123, 0.7412], ["Ti", 0.0684, 0.5501, 0.6576], ["Ti", 0.9065, 0.8813, 0.4712], ["O", 0.361, 0.782, 0.5908], ["O", 0.9554, 0.5787, 0.6978], ["O", 0.5476, 0.3136, 0.4537], ["O", 0.6758, 0.1396, 0.6385], ["Ti", 0.352, 0.7965, 0.6671], ["O", 0.0545, 0.9943, 0.433], ["Ti", 0.9869, 0.3548, 0.7782], ["O", 0.2381, 0.4519, 0.4227], ["O", 0.7208, 0.7951, 0.2335], ["O", 0.785, 0.8052, 0.5867], ["O", 0.1461, 0.0862, 0.5941], ["O", 0.9377, 0.7467, 0.7771], ["O", 0.482, 0.6363, 0.5765], ["O", 0.2649, 0.9668, 0.6112], ["Zr", 0.5798, 0.2287, 0.3934], ["Ti", 0.0686, 0.7234, 0.7352], ["O", 0.9243, 0.2697, 0.4263], ["O", 0.385, 0.6301, 0.3379], ["Zr", 0.2047, 0.6141, 0.8352], ["O", 0.8128, 0.5701, 0.2783], ["O", 0.3097, 0.5462, 0.7912], ["O", 0.1287, 0.3165, 0.7607], ["O", 0.6595, 0.5656, 0.6184], ["O", 0.2302, 0.4273, 0.5734], ["O", 0.8069, 0.7066, 0.6921], ["O", 0.9123, 0.0189, 0.5113], ["O", 0.1007, 0.4862, 0.723], ["Ti", 0.8463, 0.1696, 0.6238], ["O", 0.5044, 0.5, 0.3933], ["Zr", 0.4972, 0.4661, 0.5704], ["Zr", 0.6534, 0.2617, 0.5825], ["O", 0.7485, 0.378, 0.6436], ["O", 0.5816, 0.8738, 0.2763], ["Ti", 0.2326, 0.0751, 0.4248], ["Ti", 0.9257, 0.8695, 0.7269], ["Ti", 0.4764, 0.6276, 0.821], ["Ti", 0.624, 0.8978, 0.4616], ["Zr", 0.9273, 0.1952, 0.5012], ["Ti", 0.6099, 0.5788, 0.6925], ["O", 0.3242, 0.7909, 0.457], ["O", 0.5117, 0.7321, 0.4301], ["Zr", 0.4043, 0.9137, 0.5261], ["Zr", 0.6696, 0.6815, 0.4214], ["O", 0.7844, 0.8812, 0.7468], ["O", 0.3393, 0.2929, 0.5823], ["O", 0.5972, 0.3836, 0.5507], ["O", 0.3086, 0.2455, 0.4204], ["Zr", 0.9515, 0.986, 0.5835], ["Zr", 0.757, 0.5188, 0.4946], ["O", 0.0236, 0.0567, 0.7552], ["Ti", 0.449, 0.384, 0.446], ["O", 0.3379, 0.2932, 0.7563], ["Zr", 0.9583, 0.4518, 0.4216], ["O", 0.5511, 0.8916, 0.6571], ["O", 0.585, 0.2154, 0.721], ["Zr", 0.4517, 0.2809, 0.6973], ["O", 0.9738, 0.3987, 0.6192], ["Zr", 0.4492, 0.5102, 0.319], ["O", 0.1382, 0.6114, 0.4109], ["O", 0.1975, 0.3109, 0.6696], ["Ti", 0.5408, 0.811, 0.3403], ["O", 0.1975, 0.8187, 0.5232], ["O", 0.285, 0.5977, 0.5053], ["Ti", 0.1495, 0.7388, 0.4563], ["Ti", 0.3207, 0.6112, 0.574], ["O", 0.6535, 0.9411, 0.3849], ["O", 0.1007, 0.8868, 0.7192], ["O", 0.8089, 0.2063, 0.5562], ["Ti", 0.1779, 0.2708, 0.5999], ["O", 0.4906, 0.092, 0.5516], ["O", 0.2435, 0.5737, 0.6445], ["O", 0.0771, 0.6181, 0.5872], ["O", 0.1586, 0.7121, 0.7875], ["O", 0.0016, 0.8728, 0.5297], ["O", 0.2583, 0.1278, 0.6874], ["O", 0.3953, 0.088, 0.384], ["H", 0.2252, 0.298, 0.3179], ["H", 0.1999, 0.088, 0.3174], ["H", 0.6431, 0.7273, 0.2197], ["H", 0.6466, 0.8608, 0.2577], ["H", 0.857, 0.6746, 0.7851], ["H", 0.5529, 0.4895, 0.8582], ["H", 0.4033, 0.7041, 0.9036], ["H", 0.1539, 0.7585, 0.8899]]}, "structure_after_r2scan": {"lattice_angstrom": [[12.271, 0.0, 0.0], [-6.135, 10.627, 0.0], [0.0, 0.0, 25.526]], "sites_fractional": [["Mo", 0.2087, 0.683, 0.0648], ["Te", 0.8721, 0.3496, 0.9941], ["Te", 0.8721, 0.3496, 0.1366], ["Mo", 0.3711, 0.0148, 0.0651], ["Te", 0.0379, 0.6812, 0.996], ["Te", 0.0397, 0.6829, 0.1346], ["Mo", 0.2083, 0.1829, 0.0645], ["Te", 0.8736, 0.8498, 0.9937], ["Te", 0.8766, 0.8498, 0.1349], ["Mo", 0.3667, 0.5107, 0.0642], ["Te", 0.0386, 0.1829, 0.9953], ["Te", 0.0394, 0.1824, 0.1346], ["Mo", 0.5402, 0.8547, 0.0654], ["Te", 0.2026, 0.5145, 0.994], ["Te", 0.205, 0.5157, 0.1359], ["Mo", 0.5391, 0.3532, 0.0649], ["Te", 0.2071, 0.0165, 0.9936], ["Te", 0.2063, 0.0167, 0.1357], ["Mo", 0.7102, 0.6827, 0.0647], ["Te", 0.3721, 0.3491, 0.9932], ["Te", 0.3715, 0.349, 0.1359], ["Mo", 0.8704, 0.0136, 0.0649], ["Te", 0.5397, 0.684, 0.9965], ["Te", 0.5362, 0.6804, 0.1318], ["Mo", 0.7088, 0.1836, 0.0652], ["Te", 0.3742, 0.8509, 0.9945], ["Te", 0.3727, 0.8504, 0.1363], ["Mo", 0.8692, 0.5132, 0.0654], ["Te", 0.5399, 0.1839, 0.9956], ["Te", 0.5395, 0.184, 0.1347], ["Mo", 0.041, 0.8519, 0.0643], ["Te", 0.7064, 0.5161, 0.9939], ["Te", 0.7055, 0.5163, 0.1365], ["Mo", 0.0379, 0.3512, 0.0653], ["Te", 0.7064, 0.0172, 0.9941], ["Te", 0.7073, 0.0179, 0.1362], ["O", 0.9858, 0.618, 0.48], ["O", 0.7893, 0.3908, 0.533], ["Zr", 0.6173, 0.8266, 0.6021], ["Ti", 0.7959, 0.1193, 0.3899], ["O", 0.582, 0.5778, 0.2627], ["O", 0.7612, 0.0703, 0.463], ["O", 0.7843, 0.9971, 0.6123], ["O", 0.7758, 0.4227, 0.4271], ["Ti", 0.9679, 0.9813, 0.3566], ["O", 0.2887, 0.0861, 0.4944], ["Ti", 0.7463, 0.3822, 0.7121], ["Zr", 0.5801, 0.8076, 0.7332], ["O", 0.5466, 0.6194, 0.7569], ["O", 0.9956, 0.7888, 0.6167], ["Zr", 0.7557, 0.714, 0.29], ["O", 0.837, 0.6127, 0.5581], ["O", 0.4066, 0.9543, 0.702], ["O", 0.1718, 0.7223, 0.6812], ["O", 0.917, 0.8874, 0.3001], ["O", 0.7143, 0.8307, 0.4772], ["O", 0.5884, 0.5488, 0.4902], ["O", 0.152, 0.0509, 0.3496], ["Zr", 0.261, 0.4826, 0.7172], ["Ti", 0.9389, 0.4217, 0.5619], ["O", 0.9705, 0.9555, 0.6647], ["Ti", 0.0167, 0.7309, 0.5544], ["O", 0.436, 0.4377, 0.6825], ["Ti", 0.799, 0.6777, 0.6163], ["Ti", 0.3843, 0.9474, 0.4094], ["O", 0.5424, 0.7908, 0.8113], ["O", 0.5531, 0.8786, 0.5354], ["O", 0.3585, 0.4115, 0.4985], ["O", 0.3621, 0.6346, 0.8813], ["O", 0.8115, 0.6893, 0.4614], ["O", 0.5072, 0.9917, 0.4612], ["Zr", 0.3197, 0.648, 0.4115], ["Zr", 0.8611, 0.0684, 0.7571], ["Ti", 0.2043, 0.4114, 0.4905], ["Zr", 0.3341, 0.1266, 0.5709], ["O", 0.6064, 0.7224, 0.6683], ["O", 0.9127, 0.0955, 0.3545], ["O", 0.9054, 0.1785, 0.6963], ["O", 0.8452, 0.3513, 0.7551], ["O", 0.1052, 0.2445, 0.4891], ["O", 0.1955, 0.7208, 0.8937], ["Ti", 0.1454, 0.9698, 0.6553], ["O", 0.9977, 0.1761, 0.5897], ["O", 0.3127, 0.3611, 0.3003], ["Ti", 0.1726, 0.1967, 0.7387], ["O", 0.3831, 0.7029, 0.7152], ["O", 0.0284, 0.4051, 0.509], ["O", 0.046, 0.45, 0.8368], ["O", 0.9303, 0.4923, 0.3494], ["O", 0.6378, 0.368, 0.3289], ["O", 0.4806, 0.222, 0.6314], ["O", 0.7079, 0.1885, 0.3661], ["Ti", 0.5784, 0.0602, 0.6997], ["O", 0.2056, 0.8979, 0.4191], ["Ti", 0.795, 0.512, 0.3308], ["O", 0.9036, 0.1925, 0.8109], ["O", 0.634, 0.4444, 0.7235], ["O", 0.5689, 0.5846, 0.8662], ["O", 0.6255, 0.7309, 0.3416], ["O", 0.3954, 0.8457, 0.3637], ["O", 0.7515, 0.6213, 0.362], ["O", 0.8404, 0.8577, 0.3982], ["O", 0.6623, 0.0105, 0.7449], ["Ti", 0.0601, 0.5357, 0.6603], ["Ti", 0.8951, 0.876, 0.4694], ["O", 0.3529, 0.7743, 0.5959], ["O", 0.9433, 0.5633, 0.7017], ["O", 0.5518, 0.3398, 0.4482], ["O", 0.6809, 0.1402, 0.6419], ["Ti", 0.347, 0.7981, 0.671], ["O", 0.051, 0.0005, 0.4348], ["Ti", 0.9873, 0.3495, 0.7812], ["O", 0.2353, 0.4625, 0.4223], ["O", 0.713, 0.8282, 0.2351], ["O", 0.7714, 0.7957, 0.5861], ["O", 0.1415, 0.0809, 0.5925], ["O", 0.9329, 0.7421, 0.7788], ["O", 0.4704, 0.629, 0.5798], ["O", 0.2604, 0.9627, 0.6134], ["Zr", 0.601, 0.2591, 0.3882], ["Ti", 0.0592, 0.7119, 0.7367], ["O", 0.9192, 0.2769, 0.427], ["O", 0.3824, 0.6422, 0.337], ["Zr", 0.2029, 0.613, 0.8384], ["O", 0.8256, 0.6001, 0.272], ["O", 0.3107, 0.546, 0.793], ["O", 0.137, 0.3153, 0.7648], ["O", 0.6339, 0.5503, 0.6205], ["O", 0.2174, 0.4146, 0.5723], ["O", 0.8034, 0.7005, 0.6904], ["O", 0.91, 0.0159, 0.5114], ["O", 0.0961, 0.4764, 0.726], ["Ti", 0.8508, 0.1687, 0.6282], ["O", 0.4992, 0.5102, 0.3905], ["Zr", 0.4931, 0.4691, 0.5609], ["Zr", 0.6428, 0.2568, 0.5845], ["O", 0.7489, 0.379, 0.6423], ["O", 0.5745, 0.8892, 0.2783], ["Ti", 0.2216, 0.0727, 0.4271], ["Ti", 0.9121, 0.8511, 0.7242], ["Ti", 0.4743, 0.6284, 0.8253], ["Ti", 0.6178, 0.9044, 0.4617], ["Zr", 0.9246, 0.1928, 0.5009], ["Ti", 0.5934, 0.5692, 0.6965], ["O", 0.3189, 0.7938, 0.4608], ["O", 0.5067, 0.7363, 0.4326], ["Zr", 0.3973, 0.9018, 0.5312], ["Zr", 0.6608, 0.6861, 0.4189], ["O", 0.7795, 0.8729, 0.7483], ["O", 0.3394, 0.2959, 0.5847], ["O", 0.5821, 0.3703, 0.5487], ["O", 0.3024, 0.2442, 0.414], ["Zr", 0.9443, 0.9753, 0.5831], ["Zr", 0.7339, 0.5036, 0.4901], ["O", 0.0228, 0.052, 0.7589], ["Ti", 0.4322, 0.3843, 0.44], ["O", 0.3309, 0.2588, 0.7636], ["Zr", 0.9576, 0.4613, 0.4216], ["O", 0.5494, 0.8921, 0.6607], ["O", 0.5885, 0.2163, 0.7225], ["Zr", 0.4502, 0.2745, 0.7035], ["O", 0.9675, 0.3732, 0.6296], ["Zr", 0.4528, 0.5298, 0.3148], ["O", 0.1381, 0.6224, 0.4108], ["O", 0.1884, 0.3014, 0.673], ["Ti", 0.5362, 0.8252, 0.3379], ["O", 0.1836, 0.8064, 0.5273], ["O", 0.2762, 0.5977, 0.5091], ["Ti", 0.1456, 0.7469, 0.4565], ["Ti", 0.3086, 0.6, 0.5773], ["O", 0.6529, 0.9486, 0.3871], ["O", 0.0882, 0.8726, 0.7167], ["O", 0.8201, 0.223, 0.5604], ["Ti", 0.1757, 0.2645, 0.6041], ["O", 0.4822, 0.0834, 0.5553], ["O", 0.2282, 0.5564, 0.6461], ["O", 0.0357, 0.5852, 0.5899], ["O", 0.1541, 0.7041, 0.7868], ["O", 0.9868, 0.8587, 0.5255], ["O", 0.2493, 0.1227, 0.686], ["O", 0.4211, 0.1047, 0.3878], ["H", 0.2377, 0.3035, 0.3191], ["H", 0.1991, 0.0715, 0.3174], ["H", 0.6491, 0.7677, 0.2111], ["H", 0.6646, 0.8686, 0.2526], ["H", 0.8579, 0.6776, 0.7958], ["H", 0.5448, 0.5114, 0.8876], ["H", 0.4003, 0.6975, 0.9087], ["H", 0.1587, 0.7735, 0.8889]]}, "definitions": "The barrier for holes is the channel's valence edge less the insulator's, and that for electrons is the insulator's conduction edge less the channel's. By our own rule, the glass's valence edge passes over one filled level for every 20 anions, which in oxides usually puts it 0.2 to 0.7 eV under the highest, and with nitrogen can put it further. Its conduction edge passes over up to as many empty levels that are spread over fewer than ten atoms.", "run_times": ["r²SCAN and HSE06 on the channel in our DFT code, 2 runs (3 to 12 atoms): 17 to 235 s each on 16 vCPUs (AMD EPYC, Intel Xeon).", "melt, quench and vibrations of the glass with PET-MAD, 6 runs (105 atoms): 2,243 to 2,755 s each on 4 vCPUs (AMD EPYC).", "r²SCAN relaxation of the glass in our DFT code, 6 runs (105 atoms): 144 to 437 s each on 16 vCPUs (AMD EPYC, Intel Xeon).", "levels of the glass in our DFT code, once with HSE06 and twice with dielectric-dependent PBE0, 6 runs (105 atoms): 324 to 544 s each on 16 vCPUs (AMD EPYC, Intel Xeon).", "melt and quench of the film with PET-MAD, 16 runs (153 atoms): 1,922 to 3,632 s each on 4 vCPUs (AMD EPYC, Intel Xeon).", "relaxation of the sheet on the film with PET-MAD and D3, 16 runs (189 atoms): 472 to 1,123 s each on 4 vCPUs (AMD EPYC).", "r²SCAN+rVV10 relaxation of the stack in our DFT code, 16 runs (189 atoms): 152 to 613 s each on 16 vCPUs (AMD EPYC, Intel Xeon)."]}